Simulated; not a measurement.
{"formula": "BiMnAlO5", "space_group": "Pbam", "property": "refractive index and optical absorption", "method": {"name": "r²SCAN+U by independent particles, moved to HSE06's gap, without excitons, local fields, phonons or spin–orbit coupling", "program": "dft", "known_error": "We have no test on magnets, and in our tests on 54 other crystals with direct gaps over 1.2 eV, it missed the refractive index measured below the gap by 3% on average."}, "notes": ["In a magnet one shift for all transitions is crude, and those within an ion's own shell, which colour many such crystals, are missing. If p, d or f levels of Bi form a band edge, spin–orbit coupling mixes them, which can brighten a weak or forbidden transition, though not one that parity forbids, and can shrink the spread between polarisations.", "The onsets share the error of HSE06's gap. In our tests on 44 magnetic insulators of 3d metals, HSE06 missed the measured gap, mostly an edge of absorption, by 0.7 eV on average, and was usually too wide.", "The remaining notes are on the crystal's structure and ground state.", "In our tests on oxides, the gap in r²SCAN with a U missed measured ones by 0.5 eV on average, and was about as often too wide as too narrow.", "r²SCAN+U can choose the wrong magnetic order, or give one to a crystal that really has none."], "values": {"refractive_index_at_long_wavelengths": 2.37, "electronic_permittivity": 5.6, "refractive_index_at_589_nm": 2.5, "refractive_index_at_589_nm_by_polarisation": {"along a": 2.44, "along b": 2.55, "along c": 2.51}, "birefringence_at_long_wavelengths": 0.077, "birefringence_at_589_nm": 0.105, "abbe_number": null, "onset_of_direct_absorption_at_1_per_μm_eV": 2.6, "onset_above_band_gap_eV": 0.46, "onset_of_direct_absorption_at_10_per_μm_eV": 3.64, "direct_absorption_at_589_nm_per_μm": 0, "efficiency_of_an_ideal_solar_cell_0.5_μm_thick_by_direct_absorption_percent": 9.6}, "structure": {"cell": {"a": 7.405, "b": 8.473, "c": 5.67}, "sites": [["Bi", "4g", 0.1413, 0.3341, 0], ["Mn", "4e", 0, 0, 0.2583], ["Al", "4h", 0.1103, 0.6418, 0.5], ["O", "4f", 0, 0.5, 0.2891], ["O", "4g", 0.1551, 0.0523, 0], ["O", "4h", 0.1583, 0.0703, 0.5], ["O", "8i", 0.1034, 0.7938, 0.2604]], "relaxed_in": "r²SCAN+U (U = 1.7 eV on Mn)", "starting_structure": "a calculated one from the Materials Project"}, "ground_state": {"method": "r²SCAN+U", "program": "dft", "energy_above_hull_meV_per_atom": 15, "magnetic_order": "antiferromagnetic"}, "notes_on_the_results": {"notes": ["Every transition is moved up by 0.87 eV, which makes the least direct gap 2.19 eV, as in HSE06. The band gap in HSE06 is 2.14 eV, and without phonons nothing is absorbed between the two.", "The transition across r²SCAN+U's least direct gap is forbidden or nearly so: its Kane energy 2|p|²/m is under 0.01 eV. The first transition at that point whose mean Kane energy is 1 eV or more lies 2.57 eV higher.", "Direct absorption that is under 1 per μm, but can still matter in a thick piece, begins at the least direct gap of 2.19 eV.", "Some polarisation reaches 1 per μm at 2.55 eV, and at 2.75 eV all of them do, a spread of 0.20 eV. By axis, it is first reached at 2.75 eV along a, 2.60 eV along b and 2.55 eV along c.", "Up to 9 eV, the mean ε₂, smoothed by 0.1 eV, has a peak of 7.9 at 7.5 eV.", "The mean index rises by 0.1347 from 656 to 486 nm, for an Abbe number of 11.2, which doesn't count, since the crystal absorbs at or near those wavelengths.", "Sunlight (AM1.5G) offers 11.7 mA/cm² above the band gap of 2.14 eV, of which a film 500 nm thick on a mirror, with no reflection at its front, absorbs 5.7 by direct transitions. With only the radiative loss of a perfect absorber with that gap, a film's efficiency would be 9.6%."]}, "run_times": {"this_property": ["HSE06 single point with band energies (64 atoms, 12 k-points, bands at 8 k-points, spin-polarised): 63 s on 32 vCPUs (AMD EPYC).", "r²SCAN+U single point with independent-particle optics (64 atoms, 64 k-points, 457 bands, k·p interpolation between the k-points, spin-polarised): 5.5 min on 16 vCPUs (AMD EPYC).", "r²SCAN+U single point with independent-particle optics (64 atoms, 64 k-points, 1 k-point for the optics, 118 empty bands, spin-polarised): 2.3 min on 16 vCPUs (AMD EPYC).", "Together these used 2.6 vCPU-hours."]}}